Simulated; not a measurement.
{"material": "amorphous SiO₂/largely crystalline HfO₂ with an oxide layer of 50% In and 50% Na", "family": "dipole layers between amorphous silica and largely crystalline hafnia", "design": {"dopant": "Na", "codopant": "In", "share": 50}, "added_cations_1e14_per_cm2": {"In": 3.63, "Na": 3.63}, "method": "Learned potentials made this structure. NEP89 quenched the two films, and PET-MAD relaxed them, and then, with every mass set to 25 u, melted the middle of the stack at 5000 K, held it at 3200 K for 4.5 ps, cooled it to 1400 K in 9 ps and then to 100 K, and relaxed it. r²SCAN at 500 eV (PAW, Γ point, dipole correction) then relaxed it for up to 12 steps, towards 0.12 eV/Å. Atoms tagged 0 stayed where the potentials put them, and those tagged 2 moved as one body. The undoped stacks' and crystalline oxides' values were calculated beforehand in the DFT code, with the same PAW files. A threshold shift is the vacuum step of a blank, which is the same stack with a layer of HfO₂, less this stack's.", "check_against_measurements": "This method missed its check: for six elements, differences between mean shifts were 0.32 V off, where 0.25 was allowed and predicting no change gives 0.44. That supports a large change's direction, and not its size. The other quantities are unchecked. No measured shift was compared for In. No measured shift was compared for Na.", "limits": "There is no silicon channel, gate metal or fixed charge, and the layer was put at the interface by hand. The potentials have no explicit long-range electrostatics. PET-MAD's energies favour large dipoles more than r²SCAN's do, so it probably exaggerates differences between layers. The slab's free faces can set its gap. The melt's height is fixed by an assumed volume for each oxide, which the added thickness mostly repeats.", "note": "This is one small glass. Its step scatters from glass to glass by 0.6 to 1.2 V, depending on the layer, so only the mean of many is a prediction. A state's shares are as the DFT code divides it among the atoms, and another division would give other shares.", "zero_of_the_shifts": "The blank only adds HfO₂ to HfO₂, which should shift nothing, yet its vacuum step lies 0.26 ± 0.05 V from that of the stack with no layer, for an unknown cause. So the zero of these shifts is unsure by about that much, and those from the blank were mostly more negative than the measured ones.", "threshold_shift_of_all_cells_V": {"mean": -0.918, "standard_error": 0.085, "cells": 128, "mean_from_the_stack_with_no_layer": -0.653}, "r2SCAN": {"vacuum_step_hafnia_less_silica_eV": -0.748, "slab_gap_eV": 3.142, "highest_filled_state_shares": {"O": 0.93, "Si": 0.06, "Hf": 0.0, "In": 0.0, "Na": 0.01}, "lowest_empty_state_shares": {"O": 0.54, "Si": 0.02, "Hf": 0.05, "In": 0.35, "Na": 0.04}, "threshold_shift_V": -0.675, "largest_force_left_eV_per_angstrom": 0.114, "dopants": {"In": {"effective_coordination_number": 4.64, "oxygen_bond_angstrom": 2.104, "share_of_its_oxygens_on_Si": 0.24, "share_of_its_oxygens_on_Hf": 0.82}, "Na": {"effective_coordination_number": 3.62, "oxygen_bond_angstrom": 2.388, "share_of_its_oxygens_on_Si": 0.54, "share_of_its_oxygens_on_Hf": 0.54}}, "Si_O_Si_bridges": 45, "oxygens_on_one_Si": 6, "O_O_bonds": 0}, "structure_from_the_learned_potentials": {"cell_angstrom": [10.5, 10.5, 29.0], "elements": "O O Si O O O O O O Si Si O Si Si Si O O O Si O O O Si O O O Si Si O O Si O O O Si O Si O O Si O O O O O Si O Si O Si Si O O Si Si Si O O O O O Si O O O O Si Si O O O O Hf Hf O Hf O O Hf O Hf O O Hf Hf O Hf O Hf O O O O O O Hf O O O O O Hf O Hf O O Hf Hf O O Hf O O O O O O O O O Hf O O O O Hf O O Hf Hf Hf O O Hf O Hf Hf O O O O O Hf O In O O In O In O O Na O Na O Na O In Na", "tags": "1000010001111101010001000001111010010001110111011001110010010001001010101112121211112221212222111111221111212121222121221211221211112222222211221111111111111111", "positions_angstrom": [[5.389, 4.608, 10.41], [2.27, 1.735, 8.645], [4.449, 5.534, 6.447], [8.019, 7.15, 5.455], [8.524, 3.012, 6.679], [0.013, 5.022, 10.795], [5.318, 6.712, 5.707], [0.569, 9.319, 8.895], [6.514, 10.289, 7.945], [3.09, 0.801, 9.78], [2.083, 7.621, 12.333], [5.66, 8.597, 9.848], [1.372, 1.927, 14.969], [1.513, 1.928, 11.986], [6.81, 8.898, 8.763], [8.224, 3.186, 14.044], [5.598, 1.404, 6.082], [8.319, 9.051, 9.397], [6.651, 0.181, 6.347], [6.735, 7.722, 7.653], [9.37, 0.597, 8.098], [2.403, 3.273, 12.207], [8.494, 4.187, 7.792], [1.124, 5.967, 8.57], [9.398, 8.479, 7.146], [2.342, 7.92, 7.424], [1.857, 1.486, 7.057], [9.837, 3.567, 10.434], [4.562, 1.146, 10.465], [1.998, 5.975, 12.901], [7.512, 3.204, 12.583], [7.057, 4.287, 8.492], [4.319, 5.028, 12.693], [2.818, 5.676, 6.353], [5.484, 4.293, 8.837], [5.748, 3.796, 15.171], [4.62, 2.615, 6.58], [8.17, 0.663, 5.91], [8.886, 5.684, 7.376], [5.141, 8.378, 11.374], [1.593, 8.53, 13.484], [5.921, 6.986, 11.808], [1.88, 10.378, 6.825], [3.593, 8.021, 11.704], [0.269, 2.406, 11.046], [1.231, 5.951, 10.169], [4.791, 5.529, 8.043], [2.827, 4.813, 12.103], [5.601, 9.785, 12.104], [1.972, 9.331, 8.059], [1.638, 6.504, 7.104], [8.492, 3.383, 11.294], [1.155, 1.326, 13.444], [5.638, 5.39, 11.812], [9.27, 1.555, 6.775], [6.573, 7.714, 6.033], [1.2, 7.377, 10.929], [0.367, 1.914, 6.498], [4.869, 4.063, 5.848], [6.573, 1.894, 12.217], [4.868, 2.918, 8.181], [9.285, 6.987, 6.493], [3.149, 9.836, 9.051], [6.828, 4.687, 12.607], [9.59, 3.572, 8.82], [6.321, 9.27, 5.56], [5.237, 0.912, 11.975], [9.541, 9.507, 8.402], [2.169, 0.76, 11.105], [3.066, 2.214, 6.26], [2.642, 5.205, 10.528], [0.346, 6.641, 6.102], [4.769, 4.096, 19.415], [8.23, 4.163, 19.392], [10.052, 0.317, 19.845], [3.022, 0.621, 22.008], [6.543, 3.028, 19.512], [8.271, 9.713, 21.529], [4.769, 9.433, 19.412], [6.52, 7.308, 23.542], [7.856, 4.472, 15.838], [7.883, 3.079, 17.272], [8.306, 8.079, 17.846], [6.458, 1.533, 17.936], [10.021, 5.869, 22.019], [3.017, 4.495, 23.493], [8.274, 3.204, 23.116], [2.86, 6.118, 16.137], [4.772, 8.456, 23.113], [6.506, 0.354, 19.771], [1.272, 6.985, 21.727], [4.77, 1.74, 21.722], [4.772, 6.987, 21.724], [3.019, 9.745, 23.476], [6.52, 8.345, 19.585], [8.279, 9.575, 19.377], [2.79, 1.46, 15.75], [4.694, 2.777, 17.744], [0.054, 1.408, 15.772], [10.001, 8.326, 19.756], [10.02, 7.307, 23.542], [3.021, 5.868, 22.019], [9.946, 3.083, 19.325], [1.249, 4.13, 19.459], [3.017, 0.361, 19.878], [9.967, 5.586, 19.925], [6.52, 5.871, 22.016], [3.009, 1.584, 18.142], [10.025, 2.054, 23.536], [3.004, 3.02, 19.673], [8.271, 8.459, 23.114], [4.762, 7.987, 17.739], [8.276, 4.463, 21.536], [1.275, 1.739, 21.717], [1.267, 9.71, 21.529], [4.66, 0.24, 17.892], [6.524, 9.751, 23.485], [1.186, 8.036, 17.81], [4.777, 9.712, 21.53], [10.026, 4.497, 23.493], [1.259, 9.489, 19.421], [3.021, 2.051, 23.542], [6.538, 5.597, 19.837], [6.621, 6.169, 16.081], [4.767, 4.461, 21.537], [4.771, 3.204, 23.117], [3.016, 8.33, 19.612], [6.522, 4.498, 23.487], [2.988, 6.854, 18.204], [6.562, 6.85, 18.17], [9.959, 6.938, 18.366], [2.988, 5.585, 19.834], [8.27, 6.988, 21.725], [10.023, 0.62, 22.009], [6.521, 2.057, 23.538], [1.272, 8.454, 23.114], [6.521, 0.622, 22.01], [3.024, 7.305, 23.545], [10.021, 9.749, 23.484], [8.273, 1.739, 21.722], [1.403, 0.266, 17.88], [8.318, 5.54, 17.914], [1.274, 3.203, 23.115], [1.272, 4.459, 21.534], [4.739, 2.002, 15.019], [1.121, 5.598, 18.05], [4.26, 1.27, 13.188], [1.171, 4.76, 16.169], [4.764, 5.5, 17.966], [10.163, 1.533, 17.884], [8.293, 0.463, 17.852], [1.505, 3.515, 14.665], [1.237, 9.372, 15.468], [1.473, 3.024, 17.661], [10.343, 4.876, 13.358], [9.7, 5.172, 15.595], [8.378, 1.145, 15.144], [6.258, 0.983, 15.947], [4.696, 5.376, 15.781], [5.238, 9.46, 16.027]]}, "structure_after_r2SCAN": {"cell_angstrom": [10.5, 10.5, 29.0], "elements": "O O Si O O O O O O Si Si O Si Si Si O O O Si O O O Si O O O Si Si O O Si O O O Si O Si O O Si O O O O O Si O Si O Si Si O O Si Si Si O O O O O Si O O O O Si Si O O O O Hf Hf O Hf O O Hf O Hf O O Hf Hf O Hf O Hf O O O O O O Hf O O O O O Hf O Hf O O Hf Hf O O Hf O O O O O O O O O Hf O O O O Hf O O Hf Hf Hf O O Hf O Hf Hf O O O O O Hf O In O O In O In O O Na O Na O Na O In Na", "tags": "1000010001111101010001000001111010010001110111011001110010010001001010101112121211112221212222111111221111212121222121221211221211112222222211221111111111111111", "positions_angstrom": [[5.348, 4.59, 10.405], [2.27, 1.735, 8.645], [4.449, 5.534, 6.447], [8.019, 7.15, 5.455], [8.524, 3.012, 6.679], [-0.09, 5.058, 10.783], [5.318, 6.712, 5.707], [0.569, 9.319, 8.895], [6.514, 10.289, 7.945], [3.088, 0.798, 9.75], [2.065, 7.56, 12.312], [5.661, 8.553, 9.835], [0.858, 1.684, 14.722], [1.446, 1.862, 11.909], [6.81, 8.898, 8.763], [8.012, 3.014, 14.013], [5.598, 1.404, 6.082], [8.318, 9.048, 9.394], [6.651, 0.181, 6.347], [6.735, 7.722, 7.653], [9.37, 0.597, 8.098], [2.371, 3.179, 12.273], [8.494, 4.187, 7.792], [1.124, 5.967, 8.57], [9.398, 8.479, 7.146], [2.342, 7.92, 7.424], [1.857, 1.486, 7.057], [9.804, 3.566, 10.426], [4.564, 1.126, 10.385], [1.912, 5.906, 12.845], [7.417, 3.11, 12.526], [7.057, 4.287, 8.492], [4.237, 5.018, 12.664], [2.818, 5.676, 6.353], [5.484, 4.293, 8.837], [5.4, 3.618, 14.95], [4.62, 2.615, 6.58], [8.17, 0.663, 5.91], [8.886, 5.684, 7.376], [5.116, 8.331, 11.352], [1.592, 8.45, 13.483], [5.903, 6.948, 11.812], [1.88, 10.378, 6.825], [3.576, 7.936, 11.681], [0.314, 2.43, 10.896], [1.182, 5.918, 10.164], [4.791, 5.529, 8.043], [2.739, 4.726, 12.082], [5.545, 9.742, 12.07], [1.972, 9.331, 8.059], [1.638, 6.504, 7.104], [8.487, 3.33, 11.314], [0.89, 1.095, 13.2], [5.585, 5.361, 11.812], [9.27, 1.555, 6.775], [6.573, 7.714, 6.033], [1.188, 7.352, 10.905], [0.367, 1.914, 6.498], [4.869, 4.063, 5.848], [6.495, 1.828, 12.1], [4.868, 2.918, 8.181], [9.285, 6.987, 6.493], [3.149, 9.836, 9.051], [6.777, 4.626, 12.578], [9.59, 3.572, 8.82], [6.321, 9.27, 5.56], [5.159, 0.862, 11.912], [9.541, 9.507, 8.402], [2.155, 0.72, 11.045], [3.066, 2.214, 6.26], [2.549, 5.082, 10.506], [0.346, 6.641, 6.102], [4.247, 3.808, 19.051], [7.704, 3.834, 19.059], [9.527, -0.015, 19.492], [2.483, 0.278, 21.65], [6.0, 2.713, 19.169], [7.732, 9.37, 21.171], [4.227, 9.132, 19.056], [5.981, 6.965, 23.184], [7.431, 4.308, 15.633], [7.458, 2.797, 17.0], [7.766, 7.775, 17.505], [5.976, 1.215, 17.635], [9.482, 5.526, 21.661], [2.478, 4.151, 23.135], [7.736, 2.861, 22.757], [2.382, 5.819, 15.8], [4.234, 8.113, 22.755], [5.976, 0.028, 19.422], [0.734, 6.642, 21.369], [4.231, 1.396, 21.364], [4.233, 6.644, 21.366], [2.48, 9.402, 23.118], [5.98, 8.037, 19.263], [7.76, 9.232, 19.029], [2.3, 1.314, 15.497], [4.176, 2.489, 17.349], [-0.429, 1.026, 15.452], [9.483, 7.991, 19.359], [9.481, 6.964, 23.184], [2.483, 5.525, 21.661], [9.422, 2.758, 19.037], [0.715, 3.814, 19.123], [2.488, 0.032, 19.526], [9.423, 5.272, 19.546], [5.982, 5.528, 21.658], [2.482, 1.286, 17.808], [9.486, 1.711, 23.178], [2.486, 2.711, 19.309], [7.733, 8.115, 22.756], [4.233, 7.713, 17.393], [7.738, 4.12, 21.178], [0.737, 1.395, 21.359], [0.728, 9.367, 21.171], [4.134, -0.042, 17.547], [5.985, 9.407, 23.127], [0.675, 7.735, 17.43], [4.238, 9.368, 21.172], [9.487, 4.154, 23.135], [0.729, 9.157, 19.061], [2.483, 1.708, 23.184], [5.988, 5.271, 19.498], [6.159, 6.03, 15.744], [4.228, 4.118, 21.178], [4.232, 2.861, 22.759], [2.484, 8.006, 19.268], [5.983, 4.154, 23.129], [2.482, 6.545, 17.865], [6.022, 6.575, 17.853], [9.432, 6.611, 17.951], [2.498, 5.259, 19.482], [7.731, 6.644, 21.367], [9.484, 0.276, 21.651], [5.982, 1.714, 23.18], [0.733, 8.111, 22.756], [5.982, 0.279, 21.652], [2.485, 6.962, 23.187], [9.482, 9.405, 23.126], [7.734, 1.395, 21.364], [0.889, -0.037, 17.539], [7.737, 5.241, 17.601], [0.735, 2.86, 22.757], [0.733, 4.116, 21.176], [4.309, 1.864, 14.945], [0.646, 5.309, 17.756], [4.105, 1.202, 13.04], [0.685, 4.518, 15.876], [4.269, 5.211, 17.593], [9.626, 1.235, 17.556], [7.782, 0.141, 17.528], [0.781, 3.268, 14.365], [0.769, 9.181, 15.41], [0.897, 2.722, 17.332], [9.967, 5.164, 13.182], [9.247, 5.232, 15.455], [7.894, 0.864, 14.862], [5.809, 0.69, 15.67], [4.272, 5.24, 15.381], [4.701, 9.187, 15.633]]}, "run_times": ["melt and quench of 2 cells with the learned potential PET-MAD, 64 runs (160 atoms): 1,886 to 6,805 s each on 4 vCPUs (AMD EPYC, Intel Xeon).", "r²SCAN relaxation, 128 runs (160 atoms): 115 to 591 s each on 16 vCPUs (AMD EPYC, Intel Xeon).", "HSE06 single point, 4 runs (160 atoms): 429 to 851 s each on 16 vCPUs (AMD EPYC, Intel Xeon)."]}